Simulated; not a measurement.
{"formula": "Pd3InAl2", "space_group": "P4/mmm", "property": "electric field gradients and quadrupole couplings", "method": {"name": "r²SCAN", "program": "our DFT code", "known_error": "In our tests on 74 crystals, 83 quadrupole couplings of various elements lay typically 10% from the measured ones, and within 25% four times in five, though small ones can be far off."}, "notes": ["The gradients are for atoms at rest. Vzz is the tensor's principal value of largest size. A coupling is the size of eQVzz/h, for the isotope's tabulated quadrupole moment Q (Stone, IAEA, INDC(NDS)-0833, 2021). A site's number counts its element's sites in the structure's order.", "Spin–orbit coupling is left out, which can move the gradients at and beside In. In our tests it moved some heavy elements' by next to nothing, and Bi's in Bi₂Se₃ by over half."], "caution": "Some of these results are doubtful; see the notes after them.", "values": {"sites": {"Pd1": {"Vzz_1e21_V_per_m2": -2.18, "asymmetry": 0.0, "isotope": "105Pd", "quadrupole_coupling_size_MHz": 34.9, "highest_NQR_line_MHz": 10.5}, "Pd2": {"Vzz_1e21_V_per_m2": 0.21, "asymmetry": 0.0, "isotope": "105Pd", "quadrupole_coupling_size_MHz": 3.39, "highest_NQR_line_MHz": 1.02}, "In": {"Vzz_1e21_V_per_m2": -4.54, "asymmetry": 0.0, "isotope": "115In", "quadrupole_coupling_size_MHz": 84.7, "highest_NQR_line_MHz": 14.1}, "Al": {"Vzz_1e21_V_per_m2": 0.6, "asymmetry": 0.0, "Vzz_axis": "along c", "isotope": "27Al", "quadrupole_coupling_size_MHz": 2.11, "highest_NQR_line_MHz": 0.634}}}, "structure": {"cell": {"a": 3.091, "c": 9.61}, "sites": [["Pd", "1a", 0, 0, 0], ["Pd", "2g", 0, 0, 0.303], ["In", "1d", 0.5, 0.5, 0.5], ["Al", "2h", 0.5, 0.5, 0.157]], "relaxed_in": "r²SCAN", "starting_structure": "a calculated one from the Alexandria database"}, "ground_state": {"method": "r²SCAN", "program": "our DFT code", "energy_above_hull_meV_per_atom": 17, "magnetic_order": "none"}, "notes_on_the_results": {"notes": ["By Löwdin's projections, Al's p orbital along the axis of Vzz holds 0.73 electrons, and the two across it 0.76 each on average. These counts move charge from anions to cations, so they compare only between sites with like neighbours, and to about 0.03 electron. In our tests an imbalance of under 0.2 electron followed the gradient poorly.", "The gradient at Pd1 and Pd2 is what is left of large parts that cancel. In our repeats of gradients over 0.3 × 10²¹ V/m² that passed our other checks, our DFT code's and VASP's sizes differed by over a quarter at 3 of 36 sites of Pd and 12 of 55 of Pt.", "At Pd1, Pd2 and In, a coarser mesh of k-points may change the gradient by up to a quarter, or by 0.04 × 10²¹ V/m² where it is small."]}, "run_times": {"this_property": ["Our DFT code, r²SCAN single point with electric field gradients (6 atoms, 4,056 k-points): 9 s on 16 vCPUs (AMD EPYC).", "Our DFT code, r²SCAN single point with electric field gradients (6 atoms, 2,048 k-points): 15 s on 4 vCPUs (AMD EPYC).", "Our DFT code, r²SCAN single point (6 atoms, 968 k-points): 9 s on 4 vCPUs (AMD EPYC).", "Together these used 4.0 vCPU-minutes."]}}